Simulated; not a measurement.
{"formula": "TiCoRhIr", "space_group": "Pmmm", "property": "relaxed structure and formation energy", "method": {"name": "r²SCAN", "program": "dft", "known_error": "On magnetic metals in our tests, it missed measured formation enthalpies by 0.08 eV per atom and volumes by 2% on average. Its competing phases and elements may have used any of our builds. Put on one zero, their energies agreed within 0.13 meV per atom in nine of ten, but about one magnetic run in fifty ended in another state."}, "notes": ["A learned potential took the relaxation's first steps, and DFT finished it. No distortion of lower symmetry was looked for, except any that an order of spins or orbitals brings, so the crystal may be unstable against one.", "The values with spin–orbit coupling rest on a further run, with no atom moved and the spins started along c. All the others leave it out.", "The hull is built from a list of measured and predicted phases of these elements, in the same method. Most of those were relaxed by a learned potential and then loosely by DFT, which in a few left the potential's cell as it was.", "In our tests the cohesive energies of 22 transition metals missed by 0.4 eV per atom on average, and a compound carries its elements' errors in proportion.", "The states at the Fermi level are averaged over about 0.1 eV.", "The formation energy is relative to ω-Ti (lower in r²SCAN than its usual form), ferromagnetic fcc Co (lower in r²SCAN than its usual form), fcc Rh and fcc Ir.", "Our list of phases has no other structure of this formula, so none was compared.", "r²SCAN puts the magnetic metals Cr, Fe and Co too low in energy beside many of their compounds, so one that has been made can seem unstable, most of all where that element is among its competing phases. In our tests, the formation energies of CoSb, Co₂P, Zr₂Co, HfCo₂, FeGe, FeSi and Cr₃Si lay about 0.1 to 0.2 eV per atom above measured ones, but those of Pt's alloys with Cr or Fe (CrPt₃, FePt, FePt₃ and Fe₃Pt) lay about as far below.", "r²SCAN can give a metal moments that are too large, or that the real one lacks, and can choose the wrong order."], "caution": "Some of these results are doubtful; see the notes after them.", "values": {"formation_energy_eV_per_atom": -0.571, "energy_above_hull_meV_per_atom": 48, "cohesive_energy_eV_per_atom": 6.06, "band_gap_eV": 0.0, "states_at_fermi_level_per_eV_per_atom": 0.65, "unenhanced_sommerfeld_coefficient_mJ_per_K2_per_mol_of_atoms": 1.54, "density_g_per_cm3": 12.41, "volume_Å3_per_atom": 13.45, "magnetic_order": "antiferromagnetic", "kind_of_order_is_decided_in_this_method": true, "net_moment_μB_per_formula_unit": 0.0, "formation_energy_with_spin_orbit_eV_per_atom": -0.57, "band_gap_with_spin_orbit_eV": 0.0, "states_at_fermi_level_with_spin_orbit_per_eV_per_atom": 0.66, "dimensions_of_bonding": 3, "is_polar": false, "nearest_neighbours_Å": {"Co–Ir": 2.62, "Ti–Rh": 2.62}, "neighbours": {"Ti": "4 Rh at 2.62 Å, 4 Ir at 2.66 Å and 4 Co at 2.73 Å [cuboctahedron]", "Co": "4 Ir at 2.62 Å, 4 Rh at 2.66 Å and 4 Ti at 2.73 Å [cuboctahedron]", "Rh": "4 Ti at 2.62 Å, 4 Co at 2.66 Å and 4 Ir at 2.73 Å [cuboctahedron]", "Ir": "4 Co at 2.62 Å, 4 Ti at 2.66 Å and 4 Rh at 2.73 Å [cuboctahedron]"}, "shortest_distances_of_other_pairs_Å": {"Ti–Ti": 3.6, "Co–Co": 3.6, "Rh–Rh": 3.6, "Ir–Ir": 3.6}, "lowest_mixture_of_other_formulas": [{"formula": "Ti3Rh5", "space_group": "Pbam", "share_of_atoms": 0.4, "formation_energy_eV_per_atom": -0.838, "structure_is_from": "the Materials Project"}, {"formula": "TiIr3", "space_group": "Pm-3m", "share_of_atoms": 0.25, "formation_energy_eV_per_atom": -0.782, "structure_is_from": "the Materials Project"}, {"formula": "Co", "share_of_atoms": 0.25}, {"formula": "Ti3Ir5", "space_group": "Cmmm", "share_of_atoms": 0.1, "formation_energy_eV_per_atom": -0.89, "structure_is_from": "Alexandria"}], "energy_above_that_mixture_meV_per_atom": 48}, "structure": {"cell": {"a": 3.597, "b": 3.808, "c": 3.927}, "sites": [["Ti", "1a", 0, 0, 0], ["Co", "1g", 0, 0.5, 0.5], ["Rh", "1f", 0.5, 0.5, 0], ["Ir", "1d", 0.5, 0, 0.5]], "relaxed_in": "r²SCAN", "before_relaxation": {"source": "a calculated one from the Alexandria database", "space_group": "Pmmm", "cell": {"a": 3.684, "b": 3.821, "c": 3.84}, "sites": [["Ti", "1a", 0, 0, 0], ["Co", "1g", 0, 0.5, 0.5], ["Rh", "1f", 0.5, 0.5, 0], ["Ir", "1d", 0.5, 0, 0.5]]}}, "notes_on_the_results": {"notes": ["Against the structure on which the magnetic orders were first compared, the lowest one's relaxation strains the crystal by up to 2.9%."]}, "run_times": {"relaxation_and_ground_state": ["The learned potential PET-OMat, first guess at the structure, which DFT may not use (4 atoms): 8 s on 4 vCPUs (AMD EPYC).", "r²SCAN single point, 17 runs: from 6 s (4 atoms, 784 k-points, light settings) to 26 s (8 atoms, 432 k-points, spin-polarised, light settings) on 4 vCPUs (AMD EPYC), summing to 4.3 min.", "r²SCAN single point, 5 runs (spin-polarised): from 11 s (16 atoms, 216 k-points, light settings) to 32 s (8 atoms, 1,872 k-points) on 16 vCPUs (AMD EPYC), summing to 93 s.", "r²SCAN relaxation, 5 runs (spin-polarised): from 9 s (4 atoms, 686 k-points, 6 steps) to 30 s (8 atoms, 1,872 k-points, 4 steps) on 16 vCPUs (AMD EPYC), summing to 96 s.", "r²SCAN single point with band energies (8 atoms, 1,872 k-points, bands at 342 k-points, spin-polarised): 28 s on 16 vCPUs (AMD EPYC).", "r²SCAN single point with density of states (8 atoms, 160 k-points, 1,280-point k-mesh for the density of states, spin-polarised): 16 s on 16 vCPUs (AMD EPYC).", "r²SCAN+SOC single point with density of states (8 atoms, 160 k-points, 1,280-point k-mesh for the density of states): 27 s on 16 vCPUs (AMD EPYC).", "Together these used 87 vCPU-minutes."]}}